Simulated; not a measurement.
{"formula": "BaGeSiS4", "space_group": "P2_1/m", "property": "surface energy and band edges", "of": {"face": "(0 0 1)", "termination": "2 S, with BaGeSi at 1.25 Å beneath it as cut"}, "method": {"name": "r²SCAN+rVV10 on a slab, with HSE06 for the band edges that are marked so", "program": "dft", "known_error": "In our tests on ten faces, ionisation energies were on average 0.4 eV off in HSE06 and 0.8 in r²SCAN, and up to 1.1 and 1.7 too low (MgO), and seven faces' affinities 0.3 and 0.4 eV off on average, and up to 0.9 and 1.2; the surface energy is untested."}, "notes": ["The cut breaks 8.3 Ba–S (3.27 Å) bonds per nm², for the two new faces together.", "The slab is bare and stoichiometric. A learned potential (PET-OMat) chose its cut and starting positions, from which r²SCAN+rVV10 relaxed it, with its middle held. A reconstruction may have been missed.", "The remaining notes are on the crystal's structure and ground state.", "The gap in r²SCAN+rVV10 is typically 20 to 30% too narrow, by our tests."], "values": {"surface_energy_J_per_m2": 0.3, "ionisation_energy_eV": 5.64, "electron_affinity_eV": 2.88, "ionisation_energy_hse06_eV": 6.04, "electron_affinity_hse06_eV": 2.65, "gap_at_face_eV": 2.76, "tensile_surface_stress_averaged_over_directions_N_per_m": 0.3, "outer_atoms_move_out_from_slab_middle_A": {"S": 0.03}}, "structure": {"cell": {"a": 7.403, "b": 6.544, "c": 7.725, "beta": 108.06}, "sites": [["Ba", "2e", 0.012, 0.25, 0.2469], ["Ge", "2e", 0.4877, 0.25, 0.2362], ["Si", "2e", 0.309, 0.25, 0.7721], ["S", "2e", 0.072, 0.25, 0.8646], ["S", "2e", 0.585, 0.25, 0.9694], ["S", "4f", 0.2856, 0.5049, 0.5933]], "relaxed_in": "r²SCAN+rVV10", "starting_structure": "a calculated one from the Alexandria database", "slab": {"atoms": 42, "thickness_A": 22.0, "surface_cell": {"a": 6.54, "b": 7.4, "gamma": 90.0}}}, "ground_state": {"method": "r²SCAN+rVV10", "program": "dft", "energy_above_hull_meV_per_atom": 30, "magnetic_order": "none"}, "run_times": {"this_property": ["The learned potential PET-OMat, first guess at the structure, which DFT may not use (14 atoms): 13 s on 4 vCPUs (AMD EPYC).", "The learned potential PET-OMat, screening and relaxations of candidate slabs, 3 runs (at most 128 atoms): from 50 s (1 face) to 5.5 min (14 faces) on 16 vCPUs (AMD EPYC), summing to 7.6 min.", "r²SCAN+rVV10 relaxation in a fixed cell, 6 runs (cell with vacuum): from 15 s (28 atoms, 9 k-points, 5 steps) to 58 s (42 atoms, 6 k-points, 7 steps) on 16 vCPUs, summing to 3.0 min.", "r²SCAN+rVV10 single point, 7 runs (cell with vacuum): from 11 s (42 atoms, 4 k-points) to 32 s (70 atoms, 9 k-points) on 16 vCPUs, summing to 2.3 min.", "r²SCAN+rVV10 single point, 5 runs: from 11 s (14 atoms, 54 k-points) to 22 s (28 atoms, 4 k-points, cell with vacuum) on 4 vCPUs (Intel Xeon), summing to 84 s.", "r²SCAN+rVV10 single point with band energies, 3 runs (cell with vacuum): from 30 s (42 atoms, 12 k-points, bands at 16 k-points) to 82 s (70 atoms, 9 k-points, bands at 17 k-points) on 16 vCPUs (AMD EPYC), summing to 2.5 min.", "r²SCAN+rVV10 single point with band energies, 2 runs (14 atoms, 24 k-points, bands at 1 k-point): 9 s each on 4 vCPUs (Intel Xeon).", "HSE06 single point with band energies (14 atoms, 24 k-points, bands at 4 k-points): 15 s on 16 vCPUs (AMD EPYC).", "HSE06 single point, 3 runs (4 k-points, cell with vacuum): from 25 s (28 atoms) to 66 s (42 atoms) on 16 vCPUs, summing to 2.0 min.", "Together these used 4.8 vCPU-hours.", "These runs were for 3 cuts of its faces together."]}}